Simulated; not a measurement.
{"formula": "YCuAgSi2", "space_group": "I-4m2", "property": "relaxed structure and formation energy", "method": {"name": "r²SCAN", "program": "dft", "known_error": "On alloys and other crystals with few anions or none in our tests, it missed measured formation enthalpies by 0.05 eV per atom and volumes by 1.5% on average. Its competing phases and elements may have used any of our builds. Put on one zero, their energies agreed within 0.13 meV per atom in nine of ten, but about one magnetic run in fifty ended in another state."}, "notes": ["A learned potential took the relaxation's first steps, and DFT finished it. No distortion of lower symmetry was looked for, except any that an order of spins or orbitals brings, so the crystal may be unstable against one.", "The hull is built from a list of measured and predicted phases of these elements, in the same method. Most of those were relaxed by a learned potential and then loosely by DFT, which in a few left the potential's cell as it was.", "In our tests the cohesive energies of 22 transition metals missed by 0.4 eV per atom on average, and a compound carries its elements' errors in proportion.", "The states at the Fermi level are averaged over about 0.1 eV.", "The formation energy is relative to hcp Y (ferromagnetic in r²SCAN, unlike the real metal; the moments lower that metal by about 40 meV per Y atom), fcc Cu, fcc Ag and diamond Si.", "Our list of phases has no other structure of this formula, so none was compared."], "values": {"formation_energy_eV_per_atom": -0.488, "energy_above_hull_meV_per_atom": 43, "cohesive_energy_eV_per_atom": 4.53, "band_gap_eV": 0.0, "states_at_fermi_level_per_eV_per_atom": 0.19, "unenhanced_sommerfeld_coefficient_mJ_per_K2_per_mol_of_atoms": 0.46, "density_g_per_cm3": 6.17, "volume_Å3_per_atom": 17.03, "magnetic_order": "none", "dimensions_of_bonding": 3, "is_polar": false, "nearest_neighbours_Å": {"Si–Si": 2.31, "Ag–Si": 2.48, "Cu–Si": 2.48, "Y–Si": 3.09}, "neighbours": {"Y": "8 Si at 3.09 Å, 4 Cu at 3.29 Å and 4 Ag at 3.29 Å", "Cu": "4 Si at 2.48 Å, 4 Ag at 2.87 Å and 4 Y at 3.29 Å", "Ag": "4 Si at 2.48 Å, 4 Cu at 2.87 Å and 4 Y at 3.29 Å", "Si": "1 Si at 2.31 Å, 2 Cu at 2.48 Å, 2 Ag at 2.48 Å and 4 Y at 3.09 Å"}, "lowest_mixture_of_other_formulas": [{"formula": "Y2CuSi3", "space_group": "Fmmm", "share_of_atoms": 0.4, "formation_energy_eV_per_atom": -0.8, "structure_is_from": "OQMD"}, {"formula": "YCu2Si2", "space_group": "I4/mmm", "share_of_atoms": 0.333, "formation_energy_eV_per_atom": -0.632, "structure_is_from": "the Materials Project"}, {"formula": "Ag", "share_of_atoms": 0.2}, {"formula": "Si", "share_of_atoms": 0.067}], "energy_above_that_mixture_meV_per_atom": 43}, "structure": {"cell": {"a": 4.055, "c": 10.356}, "sites": [["Y", "2a", 0, 0, 0], ["Cu", "2c", 0, 0.5, 0.25], ["Ag", "2d", 0, 0.5, 0.75], ["Si", "4e", 0, 0, 0.3884]], "relaxed_in": "r²SCAN", "before_relaxation": {"source": "a calculated one from the Open Quantum Materials Database", "space_group": "I-4m2", "cell": {"a": 4.07, "c": 10.397}, "sites": [["Y", "2a", 0, 0, 0], ["Cu", "2c", 0, 0.5, 0.25], ["Ag", "2d", 0, 0.5, 0.75], ["Si", "4e", 0, 0, 0.3887]]}}, "notes_on_the_results": {"notes": ["No lower state came from starting with parallel spins."]}, "run_times": {"relaxation_and_ground_state": ["The learned potential PET-MAD, first guess at the structure, which DFT may not use (5 atoms): 12 s on 4 vCPUs (AMD EPYC).", "r²SCAN single point, 5 runs (5 atoms): from 8 s (400 k-points, light settings) to 12 s (1,125 k-points) on 4 vCPUs (AMD EPYC), summing to 48 s.", "r²SCAN relaxation (5 atoms, 512 k-points, 4 steps): 14 s on 4 vCPUs (AMD EPYC).", "r²SCAN single point with band energies (5 atoms, 512 k-points, bands at 284 k-points): 23 s on 4 vCPUs (AMD EPYC).", "Together these used 6.5 vCPU-minutes."]}}